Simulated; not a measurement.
{"formula": "Na3Ca2BiO6", "space_group": "Fddd", "property": "surface energy and band edges", "of": {"face": "(0 0 1)", "termination": "Na, with CaO2 at 0.18 Å beneath it as cut"}, "method": {"name": "r²SCAN on a slab, with HSE06 for the band edges that are marked so", "program": "dft", "known_error": "In our tests on ten faces, ionisation energies were on average 0.4 eV off in HSE06 and 0.8 in r²SCAN, and up to 1.1 and 1.7 too low (MgO), and seven faces' affinities 0.3 and 0.4 eV off on average, and up to 0.9 and 1.2; the surface energy is untested."}, "notes": ["The band edges are the crystal's own, and leave out the face's states in the gap.", "The cut breaks 12.5 Ca–O (2.38 Å) and 12.5 Na–O (2.52 Å) bonds per nm², for the two new faces together.", "The slab is bare and stoichiometric. A learned potential (PET-OMat) chose its cut and starting positions, from which r²SCAN relaxed it, with its middle held. A reconstruction may have been missed.", "The remaining notes are on the crystal's structure and ground state.", "The gap in r²SCAN is typically 20 to 30% too narrow, by our tests."], "structure": {"origin_choice": 2, "cell": {"a": 6.695, "b": 9.595, "c": 19.934}, "sites": [["Na", "8a", 0.125, 0.125, 0.125], ["Na", "16g", 0.125, 0.125, 0.2881], ["Ca", "16g", 0.125, 0.125, 0.4555], ["Bi", "8b", 0.125, 0.125, 0.625], ["O", "16f", 0.125, 0.4027, 0.125], ["O", "32h", 0.0992, 0.3711, 0.7981]], "relaxed_in": "r²SCAN", "starting_structure": "a measured one from the Crystallography Open Database", "slab": {"atoms": 72, "thickness_A": 29.9, "surface_cell": {"a": 5.85, "b": 5.85, "gamma": 110.2}}}, "values": {"surface_energy_J_per_m2": 1.05, "ionisation_energy_eV": 4.64, "electron_affinity_eV": 2.33, "ionisation_energy_hse06_eV": 5.39, "electron_affinity_hse06_eV": 2.04, "gap_at_face_eV": 2.04, "filled_surface_states_above_valence_top_eV": 0.27, "tensile_surface_stress_averaged_over_directions_N_per_m": 0.3, "outer_atoms_move_out_from_slab_middle_A": {"Na": -0.15}}, "ground_state": {"method": "r²SCAN", "program": "dft", "energy_above_hull_meV_per_atom": 0, "magnetic_order": "none"}, "notes_on_the_results": {"notes": ["The values leave out spin–orbit coupling, which takes the crystal's gap from 2.30 to 2.33 eV, and can move both band edges."]}, "run_times": {"this_property": ["The learned potential PET-OMat, first guess at the structure, which DFT may not use (24 atoms): 8 s on 4 vCPUs (Intel Xeon).", "The learned potential PET-OMat, screening and relaxations of candidate slabs, 4 runs: from 80 s (at most 128 atoms, 1 face) to 5.4 min (at most 128 atoms, 14 faces) on 16 vCPUs, summing to 13 min.", "r²SCAN relaxation in a fixed cell, 3 runs (cell with vacuum): from 29 s (72 atoms, 6 k-points, 5 steps) to 2.7 min (192 atoms, 4 k-points, 4 steps) on 16 vCPUs (AMD EPYC), summing to 4.5 min.", "r²SCAN relaxation in a fixed cell, 2 runs (cell with vacuum, 4 steps): 3 s (48 atoms, 9 k-points) and 5 s (120 atoms, 6 k-points) on one H100 GPU.", "r²SCAN single point, 8 runs: from 8 s (24 atoms, 36 k-points) to 5.2 min (120 atoms, 6 k-points, cell with vacuum) on 4 vCPUs, summing to 13 min.", "r²SCAN single point (192 atoms, 6 k-points, cell with vacuum): 6 s on one H100 GPU.", "r²SCAN single point with band energies, 3 runs (cell with vacuum): from 80 s (120 atoms, 6 k-points, bands at 17 k-points) to 5.5 min (192 atoms, 6 k-points, bands at 12 k-points) on 16 vCPUs, summing to 9.6 min.", "HSE06 single point, 4 runs: from 21 s (24 atoms, 32 k-points) to 5.4 min (120 atoms, 2 k-points, cell with vacuum) on 16 vCPUs (Intel Xeon), summing to 8.5 min.", "r²SCAN single point with band energies (24 atoms, 32 k-points, bands at 1 k-point): 7 s on 4 vCPUs (AMD EPYC 9R45).", "r²SCAN single point, 3 runs (cell with vacuum): from 13 s (48 atoms, 9 k-points) to 30 s (72 atoms, 16 k-points) on 16 vCPUs, summing to 65 s.", "r²SCAN relaxation in a fixed cell (72 atoms, 9 k-points, cell with vacuum, 2 steps): 29 s on 16 vCPUs (Intel Xeon).", "Together these used 11 vCPU-hours and 14 s of an H100.", "These runs were for 3 cuts of its faces together."]}}